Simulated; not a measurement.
{"property": "local vibrational modes of a defect", "host": "bulk 2H-WSe₂", "formula": "WSe2", "defect": "Ta on a site of W paired with an interstitial H", "symbol": "Ta_W–H_i", "charge": "0", "space_group_of_the_host": "P6_3/mmc", "series": ["Local modes of an interstitial H paired with another defect, in bulk 2H-WSe₂", "Local modes of Ta_W–H_i in bulk 2H-WSe₂, by charge", "Local modes of Ta_W–H_i(0) across hosts"], "method": "Every value is calculated by DFT, and not measured, in the plane-wave PAW program VASP 6.6.1, and is in the meta-GGA r²SCAN unless it's under another method's name. The cell has 72 sites, on the measured lattice (Schutte et al., Journal of Solid State Chemistry, 1987, doi:10.1016/0022-4596(87)90057-0), with one mean-value k-point, a cutoff of 500 eV and the PAW files H_GW, Se_GW, Ta_sv_GW and W_sv_GW. Each run began with a rough one in PBEsol. The form and spin that it starts from were the lowest at this charge in HSE06, in a search of many sites, shapes and spins in our DFT code, on an earlier build, in which this charge is stable for some Fermi levels. That leaves out states whose carrier spreads into the host's bands. Such a search misses a lower form in about 4% of cases. r²SCAN relaxed that start, and moved the light atom (H#1) by ±0.02 Å along three axes. The other force constants began as the perfect supercell's in r²SCAN, with guessed springs for new bonds. Those that a local mode needs were then calculated, by further moves along it, until at least 95% of it lay along calculated moves. That analysis is by our own code. To compare methods, the screened hybrid HSE06 and the GGAs PBEsol and RPBE were each set to relax the defect in that cell, and to move it there along the highest of those modes, up to three (only the highest of a degenerate set), allowing for a small change in their shape. All keep that one lattice. Each method's own would change its values. There is no dispersion term, spin–orbit coupling, temperature or zero-point expansion of the lattice.", "lab_check": "For modes of H, r²SCAN passed a check against 43 measured lines, mostly stretches, in Si, Ge, III–V and II–VI compounds and oxides. Taking the anharmonic fundamental where one is given, it was 3.3% off on average and 12% at worst, and its changes between defects in one host were 15% off, with the right sign in all 61 that were over 3%. Ten of those stretches have only a harmonic value, which was 5% too high on average. With the same anharmonic shifts, HSE06 was about 4% off (mostly too high), PBEsol 6% (mostly too low) and RPBE 3%. Over both H and heavier atoms, 45 isotope shifts were 4.6% off. Most of the measured lines were read in abstracts, reviews and tables, and no mode in a gap of the host's bands was among them.", "known_error": "In 95 defects in oxides, nitrides and other crystals with wide gaps, a cell of about twice this size changed local modes by 0.5% on average and 2.6% at most, but for one that relaxed otherwise. A 2×2×2 k-mesh changed those of about 120 defects by 0.2% on average and 3% at most. Harder PAW files at 950 eV changed 115 defects' modes by 0.5% on average and 7% at most. Moving every atom changed three defects' by at most 0.2%. A mode near a band's edge can count as local in one cell and not in another, and one can be missed if it's weakly localised, above all in a gap, or if it lies mostly on a displaced neighbour. Under 1,000 cm⁻¹ HSE06's values, which come from its forces, are now and then rough. ", "definitions": "A local mode here lies outside the perfect crystal's phonon bands (over 1% above their top, or in a gap and 2.5% clear of them), and has at least 30% of its kinetic energy on the light atoms and their neighbours. The defect's other atoms may have modes of their own, which are given apart, and only where they were calculated and lie over 2% above the bands. The point group is that of the atoms within about 3 Å of the defect, to 0.05 Å. Modes that it makes degenerate are given as one, at their mean, since the cell's shape and its k-points can split them, and can lower the point group too. Wavenumbers are harmonic unless they're called anharmonic, and are for each element's commonest isotope. Whether a mode shows in infrared absorption or Raman scattering isn't calculated. A light atom's force constants and own wavenumbers are with every other atom held, along its three principal axes, and aren't lines of a spectrum. Its quartiles are those of the wavenumbers among which its kinetic energy along that axis is shared once all atoms move. Inside the host's bands these are rough, since they rest mostly on the perfect crystal's force constants, and are no sharp lines. A small v is a vacancy.", "structure_in_r²SCAN": {"shape": "One Ta lies on a 6-fold site of W, with 1 H at 1.97 Å, 6 Se at 2.55 to 2.58 Å and 2 W at 3.27 Å. One H lies between the sites, with 2 W at 1.89 Å and 1 Ta at 1.97 Å. Those two atoms are 1.97 Å apart.", "point_group": "C2v", "atoms_Å": {"H#1": "0.000 0.000 0.000", "W#2": "0.041 -1.888 0.000", "W#3": "-1.616 0.984 0.000", "Ta#4": "1.708 0.990 0.001"}, "largest_force_left_eV/Å": 0.006}, "electrons_in_r²SCAN": {"net_spin_μB": 0, "least_gap_within_one_spin_at_the_k_point_eV": 1.68, "energies_of_other_net_spins_above_it_unrelaxed_eV": {"2 μB": 1.63}}, "top_of_the_host's_phonon_bands_in_r²SCAN": "313 cm⁻¹, from the force constants of a perfect cell of 120 sites. Those lack the long-range field of the longest longitudinal optical waves, which may lie higher, or in a gap. Without that field a gap among the optical bands can also close, and a mode in it then isn't listed.", "local_modes": [{"r²SCAN_wavenumber_cm⁻¹": 1409, "degeneracy": 1, "lies": "350% above the host's phonon bands", "shares_of_its_kinetic_energy": {"H#1": 1.0}, "moves_for_a_longest_of_1": {"H#1": "-0.84 -0.55 0.00"}, "changes_of_bonds_with_those_moves": {"H#1–W#2": -0.53, "H#1–W#3": -0.43, "H#1–Ta#4": 1.0}, "direction_of_H#1's_move": "90° from the c axis", "isotopes_in_r²SCAN": [{"change": "D in place of H at H#1", "wavenumber_cm⁻¹": 998, "shift_cm⁻¹": -411.0, "ratio_of_H's_to_D's": 1.412}], "by_method_cm⁻¹": {"r²SCAN": 1409, "HSE06": 1420, "PBEsol": 1394, "RPBE": 1397}, "methods'_range_as_%_of_their_mean": 1.8}, {"r²SCAN_wavenumber_cm⁻¹": 1366, "degeneracy": 1, "lies": "336% above the host's phonon bands", "shares_of_its_kinetic_energy": {"H#1": 1.0}, "moves_for_a_longest_of_1": {"H#1": "0.55 -0.84 0.00"}, "changes_of_bonds_with_those_moves": {"H#1–W#2": -0.85, "H#1–W#3": 0.91}, "direction_of_H#1's_move": "90° from the c axis", "isotopes_in_r²SCAN": [{"change": "D in place of H at H#1", "wavenumber_cm⁻¹": 968, "shift_cm⁻¹": -398.4, "ratio_of_H's_to_D's": 1.412}], "by_method_cm⁻¹": {"r²SCAN": 1366, "HSE06": 1377, "PBEsol": 1365, "RPBE": 1354}, "methods'_range_as_%_of_their_mean": 1.7}, {"r²SCAN_wavenumber_cm⁻¹": 817, "degeneracy": 1, "lies": "161% above the host's phonon bands", "shares_of_its_kinetic_energy": {"H#1": 0.99}, "moves_for_a_longest_of_1": {"H#1": "0.00 0.00 -1.00"}, "direction_of_H#1's_move": "0° from the c axis", "isotopes_in_r²SCAN": [{"change": "D in place of H at H#1", "wavenumber_cm⁻¹": 580, "shift_cm⁻¹": -236.8, "ratio_of_H's_to_D's": 1.408}], "by_method_cm⁻¹": {"r²SCAN": 817, "HSE06": 804, "PBEsol": 721, "RPBE": 745}, "methods'_range_as_%_of_their_mean": 12.3}], "light_atoms_in_r²SCAN": [{"atom": "H#1", "neighbours_Å": {"W#2": 1.888, "W#3": 1.892, "Ta#4": 1.974}, "principal_axes": [{"axis": "-0.84 -0.55 0.00", "force_constant_eV/Å²": 7.34, "own_wavenumber_cm⁻¹": 1407, "quartiles_cm⁻¹": [1410, 1410, 1410]}, {"axis": "-0.55 0.84 0.00", "force_constant_eV/Å²": 6.9, "own_wavenumber_cm⁻¹": 1364, "quartiles_cm⁻¹": [1370, 1370, 1370]}, {"axis": "0.00 0.00 1.00", "force_constant_eV/Å²": 2.46, "own_wavenumber_cm⁻¹": 814, "quartiles_cm⁻¹": [820, 820, 820]}], "harmonic_zero_point_energy_saved_by_D_meV": 65}], "bonds_by_method_Å": {"mean from H#1 to W#2 and W#3": {"r²SCAN": 1.89, "HSE06": 1.892, "PBEsol": 1.896, "RPBE": 1.897}}, "host_crystal": {"primitive_cell_Å": ["3.2820 0.0000 0.0000", "-1.6410 2.8423 0.0000", "0.0000 0.0000 12.9600"], "supercell_matrices": {"72 sites": [[-2, 2, 0], [-4, -2, 0], [1, 0, 1]]}}, "run_times": ["r²SCAN relaxation, force constants and local modes, in VASP, in the small cell (73 atoms): 1,766 s on 16 vCPUs (Intel Xeon).", "HSE06 relaxation and displacements, in VASP, in the small cell (73 atoms): 4,131 s on 32 vCPUs (Intel Xeon).", "PBEsol relaxation and displacements, in VASP, in the small cell (73 atoms): 601 s on 16 vCPUs (AMD EPYC).", "RPBE relaxation and displacements, in VASP, in the small cell (73 atoms): 450 s on 16 vCPUs (AMD EPYC).", "r²SCAN single point at another spin, in VASP, in the small cell (73 atoms): 154 s on 32 vCPUs (AMD EPYC)."]}